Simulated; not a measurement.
{"formula": "Pd4Cu3Bi", "space_group": "P4/mmm", "property": "optical response and colour of a metal", "method": {"name": "r²SCAN", "program": "dft", "known_error": "In our tests on 21 metals, its reflectance near 633 nm missed the measured one by 4 percentage points in the median, but by 19 to 28 in copper, TiN and AuAl₂, and in an earlier test by 38 in VN."}, "notes": ["The spectrum is that of independent particles, without local fields or spin–orbit coupling. The free electrons' damping isn't calculated, but taken as 0.1 eV. The transitions between bands are smeared by 0.1 eV, and their lifetimes, which would smooth peaks and dips, are left out.", "A reflectance is a flat surface's at normal incidence, and the colour is that of its mirror reflection in daylight. They and ε are means over polarisations. The film is free-standing and has that mean ε, and the sunlight is AM1.5G. The sphere is far smaller than the wavelength, and a value for a range is a mean over photon energy.", "r²SCAN puts the filled d bands of Cu too high, so any transitions from them begin too low, in a true metal by some tenths of an eV.", "The lowest plasmon is taken as the first energy at which ε₁ rises through zero with an ε₂ under 2, or under 5 if that zero is sharp."], "values": {"unscreened_plasma_energy_of_free_electrons_eV": 4.53, "least_unscreened_plasma_energy_over_polarisations_eV": 4.15, "polarisation_of_plasmon_and_onset": "along c", "lowest_plasmon_eV": null, "interband_onset_eV": null, "reflectance_percent": {"450 nm": 55, "550 nm": 60, "633 nm": 62, "650 nm": 63}, "permittivity_at_633_nm": {"ε1": -7.6, "ε2": 18}, "interband_ε2": {"0.5 eV": 83, "0.75 eV": 56, "1 eV": 37, "1.25 eV": 30, "1.5 eV": 27, "2 eV": 18, "3 eV": 11, "5 eV": 6.1}, "plasmonic_quality_−ε1/ε2_at_633_nm": 0.41, "colour_CIELAB": {"L*": 82, "a*": 0, "b*": 4, "C*": 4}, "sunlight_absorbed_by_an_opaque_piece_percent": 35, "daylight_through_a_10_nm_film_percent": 25, "width_of_hyperbolic_range_eV": 0.0, "absorption_of_a_small_sphere_in_water_um2_per_um3": {"400 to 700 nm": 19, "700 to 1350 nm": 4.5}, "mean_interband_ε2_from_800_to_2500_nm": 43}, "structure": {"cell": {"a": 4.089, "c": 7.101}, "sites": [["Pd", "4i", 0, 0.5, 0.2289], ["Cu", "1a", 0, 0, 0], ["Cu", "1b", 0, 0, 0.5], ["Cu", "1c", 0.5, 0.5, 0], ["Bi", "1d", 0.5, 0.5, 0.5]], "relaxed_in": "r²SCAN", "starting_structure": "a calculated one from the Alexandria database"}, "ground_state": {"method": "r²SCAN", "program": "dft", "energy_above_hull_meV_per_atom": 35, "magnetic_order": "none"}, "notes_on_the_results": {"notes": ["The free electrons' plasma energy is 4.53 eV (4.2 across c and 5.2 along c). The plasmon is given for light polarised along c, where the crystal conducts best. That polarisation's ε₁ first rises through zero at 9.60 eV, but with an ε₂ of 2.4 that is too damped to count as a plasmon. With such a loss a zero counts only if its width is under a fifth of its energy, and this one's width is 5.83 eV. That polarisation has no plasmon up to 24 eV.", "For light polarised along c, the ε₂ of the transitions between bands is already over 1 at 0.3 eV, the lowest energy that is looked at, so no onset is given.", "At 633 nm, depending on the polarisation, it reflects 59% across c and 67% along c, a contrast of 9 points by the unrounded values.", "The absorption of a small sphere of it in water has no strong, clear peak between 0.5 and 5 eV, but rises to 67 μm² per μm³ by 5 eV. The sphere's plasmon needs ε₁ near −3.5 and a small ε₂.", "From 4.78 eV to 5.33 eV, ε₁ is negative for one polarisation and positive for another. But to count as hyperbolic it has to be larger in size than ε₂ in both, and no such range is 0.05 eV wide. Within that stretch it comes nearest at 5.16 eV, where ε is 0.31 + 6.3i across c and −0.37 + 6.3i along c."]}, "run_times": {"this_property": ["r²SCAN single point with independent-particle optics (8 atoms, 486 k-points, 131 bands, k·p interpolation between the k-points): 76 s on 4 vCPUs (AMD EPYC)."]}}